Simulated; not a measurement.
{"formula": "Zn2Sn2AsP3", "space_group": "C2", "property": "surface energy and band edges", "of": {"face": "(2 0 -1)", "terminations": ["Zn, with P at 0.57 Å beneath it as cut", "P, with Sn at 0.72 Å beneath it as cut"]}, "method": {"name": "r²SCAN on a slab", "program": "dft"}, "notes": ["The cut breaks 5.5 Zn–P (2.38 Å), 2.7 Sn–P (2.52 Å) and 2.7 Zn–As (2.47 Å) bonds per nm², for the two new faces together.", "The slab's two sides differ, so its energy and stress are their means, and any pair of numbers is in the order of the terminations.", "The slab is bare and stoichiometric. A learned potential (PET-OMat) chose its cut.", "The values leave out spin–orbit coupling."], "caution": "Some of these results are doubtful; see the notes after them.", "values": {"mean_surface_energy_J_per_m2": null, "ionisation_energy_eV": null, "electron_affinity_eV": null}, "structure": {"cell": {"a": 12.781, "b": 5.695, "c": 5.71, "beta": 116.55}, "sites": [["Zn", "4c", 0.1293, 0, 0.8695], ["Sn", "4c", 0.1256, 0.512, 0.379], ["As", "2a", 0, 0.229, 0], ["P", "2b", 0, 0.7797, 0.5], ["P", "4c", 0.2501, 0.2582, 0.7693]], "relaxed_in": "r²SCAN", "starting_structure": "a calculated one from the Open Quantum Materials Database", "slab": {"atoms": 32, "thickness_A": 20.4, "surface_cell": {"a": 5.69, "b": 6.99, "gamma": 66.0}}}, "ground_state": {"method": "r²SCAN", "program": "dft", "energy_above_hull_meV_per_atom": 3, "magnetic_order": "none"}, "notes_on_the_results": {"notes": ["As cut, the slab has an electric field inside, from a polar cut or from charge that passes between its sides, and it wasn't relaxed. Another termination of this face needn't have one. Such a field tilts a slab's levels, and makes its energy depend on its thickness. So its figures are unreliable, and none is given as a value.", "The remaining notes are on the crystal's structure and ground state.", "At its size, the gap in r²SCAN is typically 20 to 40% too narrow, by our tests, and can be under half the real one."], "on_the_method": {"known_error": "None applies, since it gives no value."}}, "run_times": {"this_property": ["The learned potential PET-OMat, first guess at the structure, which DFT may not use (8 atoms): 9 s on 4 vCPUs (Intel Xeon).", "The learned potential PET-OMat, screening and relaxations of candidate slabs, 4 runs (at most 128 atoms): from 48 s (1 face) to 3.5 min (15 faces) on 16 vCPUs (Intel Xeon), summing to 6.0 min.", "r²SCAN single point, 32 runs: from 14 s (16 atoms, 105 k-points) to 6.4 min (64 atoms, 48 k-points, cell with vacuum) on 16 vCPUs (AMD EPYC), summing to 49 min.", "r²SCAN single point, 3 runs: from 13 s (8 atoms, 175 k-points) to 54 s (16 atoms, 90 k-points) on 4 vCPUs (AMD EPYC), summing to 87 s.", "r²SCAN relaxation in a fixed cell, 12 runs (cell with vacuum): from 53 s (48 atoms, 8 k-points, 5 steps) to 5.2 min (64 atoms, 24 k-points, 7 steps) on 16 vCPUs (AMD EPYC), summing to 27 min.", "HSE06 single point with band energies (8 atoms, 75 k-points, bands at 3 k-points): 26 s on 16 vCPUs (Intel Xeon).", "r²SCAN single point with band energies, 2 runs (8 atoms, bands at 1 k-point): 11 s (75 k-points) and 14 s (5×5×5 k-mesh) on 4 vCPUs (AMD EPYC).", "r²SCAN single point with band energies, 3 runs (64 atoms, 15 k-points, cell with vacuum): from 1.9 min (bands at 18 k-points) to 2.8 min (bands at 22 k-points) on 16 vCPUs (AMD EPYC), summing to 6.9 min.", "HSE06 single point, 5 runs (48 atoms, 6 k-points, cell with vacuum): 39 min to 2.4 h each on 16 vCPUs (AMD EPYC), summing to 7.0 h.", "Together these used 136 vCPU-hours.", "These runs were for 7 cuts of its faces together."]}}